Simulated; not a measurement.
{"formula": "NiFeTeO6", "space_group": "P4_2nm", "property": "magnetic ordering temperature, exchange couplings and magnons", "method": {"name": "r²SCAN+U (U = 2.4 eV on Ni and 2.5 eV on Fe) fit to collinear orders' energies, with a classical Monte Carlo", "program": "The DFT code and UppASD 6.0.2", "known_error": "On oxides and fluorides with a U it was mostly too low, and came within a quarter of the measured ordering temperature for 7 of 9 in our first test but only 1 of 11 in a second, where it gave 0.1 to 2 times the measured one, and it was far too high for a ferromagnetic iodide."}, "notes": ["These values belong to the calculated collinear order, which may well not be the real one, and another order would have others.", "The couplings are from the energies of collinear orders, with the relaxed crystal held. 22 runs were made, in cells of up to 36 atoms. The k-meshes have 60 to 100 points.", "The Curie–Weiss temperature is much rougher than an ordering temperature, and can have the wrong sign where couplings compete.", "A coupling's neighbours are the number of such pairs that an atom of its first site has, on average.", "With a U the couplings and magnons may still be too strong. Classical spins order too low, which can hide that in the temperature.", "The values leave out spin–orbit coupling.", "The remaining notes are on the crystal's structure and ground state.", "In our tests on oxides, the gap in r²SCAN with a U missed measured ones by 0.5 eV on average, and was about as often too wide as too narrow.", "r²SCAN+U can choose the wrong magnetic order, or give one to a crystal that really has none."], "caution": "Some of these results are doubtful; see the notes after them.", "structure": {"cell": {"a": 4.607, "c": 8.942}, "sites": [["Ni", "2a", 0, 0, 0], ["Fe", "2a", 0, 0, 0.3323], ["Te", "2a", 0, 0, 0.665], ["O", "4c", 0.1914, 0.1914, 0.5043], ["O", "4c", 0.1893, 0.1893, 0.8325], ["O", "4c", 0.1991, 0.1991, 0.1667]], "relaxed_in": "r²SCAN+U (U = 2.4 eV on Ni and 2.5 eV on Fe)", "starting_structure": "a calculated one from the Alexandria database"}, "values": {"neel_temperature_K": null, "mean_field_temperature_K": null, "curie_weiss_temperature_K": 110, "model_keeps_the_order": null, "magnon_bandwidth_meV": null, "mean_spins_with_what_they_induce_μB": {"Ni": 1.5, "Fe": 4.5}, "chief_couplings": [{"pair": "Ni–Fe", "distance_Å": 2.97, "neighbours": 1, "spins": "parallel", "J_meV": 26.5}, {"pair": "Ni–Fe", "distance_Å": 3.59, "neighbours": 2, "spins": "parallel", "J_meV": 20.7}, {"pair": "Ni–Fe", "distance_Å": 5.48, "neighbours": 4, "spins": "opposed", "J_meV": -2.3}, {"pair": "Ni–Fe", "distance_Å": 5.97, "neighbours": 1, "spins": "opposed", "J_meV": 10.6}, {"pair": "Ni–Fe", "distance_Å": 7.16, "neighbours": 2, "spins": "parallel", "J_meV": 1.4}, {"pair": "Ni–Ni", "distance_Å": 4.61, "neighbours": 4, "spins": "opposed", "J_meV": -2.0}, {"pair": "Ni–Ni", "distance_Å": 5.53, "neighbours": 4, "spins": "parallel", "J_meV": 1.9}, {"pair": "Fe–Fe", "distance_Å": 4.61, "neighbours": 4, "spins": "opposed", "J_meV": -5.4}, {"pair": "Fe–Fe", "distance_Å": 5.53, "neighbours": 4, "spins": "parallel", "J_meV": -4.1}, {"pair": "Fe–Fe", "distance_Å": 5.53, "neighbours": 4, "spins": "opposed", "J_meV": 2.5}, {"pair": "Fe–Fe", "distance_Å": 6.52, "neighbours": 2, "spins": "parallel", "J_meV": 5.2}]}, "ground_state": {"method": "r²SCAN+U", "program": "dft", "energy_above_hull_meV_per_atom": 49, "magnetic_order": "antiferromagnetic", "kind_of_order_is_decided_in_this_method": false}, "notes_on_the_results": {"notes": ["They are fitted to E = −Σ J e·e over pairs of unit vectors, so a positive J favours parallel spins. There are 14 couplings, out to 7.2 Å, which take in those of longer bonds. Of the couplings, 3 are too small to tell from none, and taken as none. The fit has no separate term for 3 bonds within that reach, the shortest at 6.52 Å, so their couplings are either missing or taken in by others. The fit misses the energies by 1.6 meV per spin, where those energies span 80 meV per spin. So large a misfit could hide weak couplings that matter, so the results are rough.", "All of one atom's couplings add up to: Ni +84.9, Fe +74.8 meV. In such a sum each counts as positive where it favours this order. In the model, parallel spins lie 8.4 meV per spin above this order, with the structure held.", "Cooled in UppASD, the model ends in a spiral or canted state, 2.8 meV per spin below this order. That gain is 6.5% of the cooled state's energy. In that state the Ni–Fe pairs at 3.59 Å that are parallel in this order have a mean cosine of +0.70, and the Ni–Fe pairs at 5.97 Å that are opposed in this order have a mean cosine of +0.53. The gain is under twice what the fit misses its own energies by, so it doesn't show which state is really lower.", "In a classical Monte Carlo (UppASD) the cooled state orders at 196 K, against 330 K in mean field. Since that state isn't the collinear order that was calculated, neither of its temperatures is given as a value.", "With the same couplings, quantum spins that all had one S would have mean-field and Curie–Weiss temperatures (S + 1)/S times as large as these classical ones. But the model's moments differ in size, and if the real spins do too, no such factor holds.", "The remaining notes are on the crystal's structure and ground state.", "The ground state's band edges weren't searched for again with spin–orbit coupling, so its gap with that may be too wide."]}, "run_times": {"this_property": ["r²SCAN+U single point, 17 runs (36 atoms, spin-polarised): from 18 s (75 k-points) to 71 s (60 k-points) on 16 vCPUs (AMD EPYC), summing to 9.7 min.", "r²SCAN+U single point, 5 runs (18 atoms, 100 k-points, spin-polarised): 28 to 45 s each on 4 vCPUs (AMD EPYC), summing to 3.2 min.", "UppASD, classical Heisenberg Monte Carlo temperature scan with the model's ground state (8 spins and 84 couplings per cell, supercells of some thousands of spins): 30 s on 16 vCPUs (AMD EPYC).", "Together these used 2.9 vCPU-hours."]}}